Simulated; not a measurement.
{"formula": "C7H3KN2O6", "space_group": "C2/c", "property": "electronic permittivity and Born charges", "method": {"name": "HSE06 perturbation theory, with the ions held, on the structure from r²SCAN+rVV10", "program": "dft", "known_error": "In our tests of HSE06 on 19 crystals without moments, the electronic permittivity was typically 2% from the measured one, and at worst 35% too low, but no tested crystal was molecular or hydrogen-bonded."}, "notes": ["The indices and the reflectance, at normal incidence, hold well below the gap and above the vibrations, and the polarisability is by Clausius and Mossotti's relation. A single permittivity is a mean over directions, and the single index and the reflectance follow from the mean electronic permittivity. The principal indices are listed lowest first, and the birefringence is their spread.", "Tensors have x along a and y in the plane of a and b, and a Born tensor is that of the atom at its site's listed position, with a row for each direction of the field. An element's sites are numbered in the structure's order.", "The structure's stability wasn't tested in HSE06.", "The remaining notes are on the crystal's structure and ground state.", "The gap in r²SCAN+rVV10 is typically 20 to 30% too narrow, by our tests."], "caution": "The crystal's structure or ground state is in some doubt; see the notes after the results.", "structure": {"cell": {"a": 9.814, "b": 17.765, "c": 7.04, "beta": 135.28}, "sites": [["K", "4e", 0, 0.0441, 0.25], ["C", "4e", 0, 0.6258, 0.25], ["C", "4e", 0, 0.7844, 0.25], ["C", "4e", 0, 0.8698, 0.25], ["C", "8f", 0.0584, 0.2549, 0.969], ["C", "8f", 0.061, 0.333, 0.9666], ["O", "8f", 0.0264, 0.0984, 0.9332], ["O", "8f", 0.1292, 0.4427, 0.1962], ["O", "8f", 0.2082, 0.3371, 0.4066], ["N", "8f", 0.137, 0.3739, 0.2058], ["H", "4e", 0, 0.5649, 0.25], ["H", "8f", 0.1038, 0.2246, 0.1397]], "relaxed_in": "r²SCAN+rVV10", "starting_structure": "a measured one from the Crystallography Open Database"}, "values": {"electronic_permittivity": 2.67, "refractive_index": 1.63, "principal_refractive_indices": [1.41, 1.71, 1.758], "birefringence": 0.348, "reflectance_below_the_gap": 0.058, "electronic_polarisability_Å3_per_formula_unit": 18.4, "electronic_permittivity_tensor": [[2.15, 0, -0.39], [0, 2.92, 0], [-0.39, 0, 2.93]], "born_charges_e": [{"site": "K", "mean": 1.32, "tensor": [[1.12, 0, -0.18], [0, 1.49, 0], [-0.11, 0, 1.36]]}, {"site": "C1", "mean": 0.14, "tensor": [[0.11, 0, -0.09], [0, -0.14, 0], [-0.12, 0, 0.46]]}, {"site": "C2", "mean": -0.35, "tensor": [[-0.15, 0, 0.18], [0, -0.36, 0], [0.25, 0, -0.55]]}, {"site": "C3", "mean": 1.61, "tensor": [[1.08, 0, -0.97], [0, 2.21, 0], [-0.77, 0, 1.54]]}, {"site": "C4", "mean": 0.08, "tensor": [[0.04, -0.1, 0], [-0.06, 0.12, 0.03], [-0.05, 0.28, 0.09]]}, {"site": "C5", "mean": -0.29, "tensor": [[-0.04, 0.08, 0.19], [0.05, -0.33, -0.14], [0.2, -0.06, -0.51]]}, {"site": "O1", "mean": -1.32, "tensor": [[-1.11, -0.38, 0.54], [-0.25, -1.52, 0.35], [0.43, 0.51, -1.34]]}, {"site": "O2", "mean": -0.94, "tensor": [[-0.41, 0.09, 0.16], [0.12, -1.62, -0.27], [0.15, -0.15, -0.8]]}, {"site": "O3", "mean": -1.01, "tensor": [[-0.6, -0.07, 0.41], [-0.12, -0.86, 0.4], [0.47, 0.18, -1.57]]}, {"site": "N", "mean": 1.76, "tensor": [[0.74, -0.12, -0.72], [-0.16, 2.2, 0.12], [-0.77, 0.22, 2.35]]}, {"site": "H1", "mean": 0.28, "tensor": [[0.22, 0, -0.01], [0, 0.4, 0], [-0.05, 0, 0.22]]}, {"site": "H2", "mean": 0.22, "tensor": [[0.19, 0.01, -0.03], [0.02, 0.22, 0], [-0.03, -0.01, 0.27]]}]}, "ground_state": {"method": "r²SCAN+rVV10", "program": "dft", "energy_above_hull_meV_per_atom": 507, "magnetic_order": "none"}, "notes_on_the_results": {"notes": ["The remaining notes are on the crystal's structure and ground state.", "Its volume ends 7% smaller than in the measured structure from which it began."]}, "run_times": {"this_property": ["HSE06 single point (38 atoms, 9 k-points): 18 s on 16 vCPUs (Intel Xeon).", "HSE06 DFPT permittivity and Born charges with their ground state (38 atoms, 9 k-points, further k-points of its own for the field's response): 2.3 min on 16 vCPUs (Intel Xeon).", "Together these used 42 vCPU-minutes."]}}